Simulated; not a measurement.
{"formula": "C3H9AlO9", "space_group": "R-3", "property": "Bader charges", "method": {"name": "r²SCAN+rVV10, with Bader's analysis of the density", "program": "our DFT code", "known_error": "In our tests on over 100 crystals, our DFT code's and VASP's mean charges of an element differed by 0.01 e in the median, and by about 0.3 e at most, in perchlorates, where our DFT code's match a calculation with all the electrons."}, "notes": ["Sites are numbered by element in the order of the structure's list, and are given only where an element's atoms differ by 0.05 e or more.", "A Bader charge is not an oxidation state: in a salt it's usually smaller, and in an alloy it also counts how the atoms share the space.", "Our own script averages the atoms' charges, and gives any maximum of the density on a bond between two like atoms of a non-metal or metalloid to those atoms.", "The remaining notes are on the crystal's structure and ground state.", "In a crystal of molecules, the gap in r²SCAN+rVV10 was typically 35 to 45% narrower than by G₀W₀ in our tests."], "values": {"mean_charges_e": {"Al": 2.62, "H": 0.48, "C": 1.7, "O": -1.33}, "charges_of_unlike_sites_e": {"H1": 0.66, "H2": 0.11, "H3": 0.66, "O1": -1.37, "O2": -1.36, "O3": -1.26}, "mean_basin_volumes_Å3": {"Al": 3.1, "H": 3.0, "C": 6.4, "O": 16.6}}, "structure": {"cell": {"a": 9.498, "c": 16.7}, "sites": [["Al", "6c", 0, 0, 0.228], ["H", "18f", 0.013, 0.2636, 0.276], ["H", "18f", 0.0255, 0.2657, 0.1144], ["H", "18f", 0.0888, 0.8801, 0.6609], ["C", "18f", 0.0648, 0.5409, 0.7837], ["O", "18f", 0.0071, 0.8441, 0.7051], ["O", "18f", 0.0151, 0.8446, 0.1637], ["O", "18f", 0.0348, 0.444, 0.2593]], "relaxed_in": "r²SCAN+rVV10", "starting_structure": "a measured one from the Crystallography Open Database"}, "ground_state": {"method": "r²SCAN+rVV10", "program": "our DFT code", "energy_above_hull_meV_per_atom": 66, "magnetic_order": "none"}, "notes_on_the_results": {"notes": ["The basins leave out 9% of the cell, where the density is under 0.001 electrons per bohr³."]}, "run_times": {"this_property": ["Our DFT code, r²SCAN+rVV10 single point with Bader charges (44 atoms, 108 k-points): 17 s on 16 vCPUs (AMD EPYC)."]}}